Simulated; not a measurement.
{"step": "cyclo[CH(O)CHCHCHCHCHCHCH]* + O* → cyclo[C(O)CHCHCHCHCHCHCH]* + OH*", "face": "Cu(111)", "about": "Part of a network of reactions for the thermal atomic layer deposition of Cu on itself. The slab was cut from the crystal at rev-vdW-DF2's lattice (a = 3.608 Å), and is 6.2 Å thick, with its lowest 50% of atoms held. In rev-vdW-DF2's tests of this slab with Cl, CO and an adatom, a finer k-mesh than the energies' moved an energy of adsorption by up to 0.02 eV (1.4%), a wider cell (where the site was the same) by 0.03 eV (2.2%), and more held layers by 0.04 eV (3.0%), where the percentages are of those energies' mean size.", "method": "Plane-wave PAW DFT in our DFT code. rev-vdW-DF2 made the structures and vibrations, from starts that learned potentials proposed, and r²SCAN+rVV10, optB88-vdW and RPBE are single points on those structures. optB88-vdW is close kin to rev-vdW-DF2, so their agreement shows little, and RPBE has no dispersion, so it binds large fragments too weakly. A star marks what is adsorbed. Each fragment is alone in its cell on a clean face, where a film that grows is crowded and rough. Energies are electronic, with no zero-point energy unless they say so. The slab is Cu100, with its lowest 50 atoms held, in a cell of 1.41 nm² by 25 Å, with a dipole correction. Its k-mesh is 2×2 shifted for structures and 3×3 shifted for energies, which are extrapolated from a Gaussian smearing of 0.2 eV. Each energy had a search for lower electronic states. rev-vdW-DF2's also tested for a magnet, and the other methods have spin only where it found one. Wavenumbers are with the slab held still, so by the reduced mass the stretch of a bond to one of its atoms is too low, by up to about half where that atom is much the lighter. Reactants and products are each at their lowest found, and apart, from runs that aren't among those timed here. Atoms count as bonded within 1.22 times the sum of their covalent radii plus 0.1 Å, and hollows of different stacking aren't told apart.", "search": "The learned potential PET-MAD began 18 scans and 40 guesses with the bonds half made, and refined the lowest, which it also tried at 24 other places. Another learned potential climbed from 32 copies of the lowest tops. DFT tried 3 of the lowest paths, and a lower one may exist. Moves between sites and conformers are taken to be faster than the step. One calculator jumped between all these structures, which is the likely cause of any warning on its trajectory's energy.", "known_errors": ["Against 15 barriers of small molecules on Ru, Rh, Ir and NiAl, derived from measurements (three are those of functionals that match molecular beams, one of them RPBE), the mean absolute error was 0.41 eV (46% of the mean size) in rev-vdW-DF2, 0.50 (55%) in r²SCAN+rVV10, 0.35 (39%) in optB88-vdW and 0.16 (18%) in RPBE. On average rev-vdW-DF2 put the 7 from the gas 0.56 eV (77%) too low, the 5 splittings on the surface 0.29 eV (31%) too low and the 3 recombinations 0.28 eV (22%) too high. In rev-vdW-DF2, 29 differences between them of over 0.2 eV (0.87 on average) were 58% off, and 86% had the right sign. So rev-vdW-DF2 missed our pass mark (0.2 eV and 25%, with differences under 50% off and 85% right in sign). RPBE met it. Trends between faces are barely tested. No measured case had a halogen, a precursor or a large ligand, or was on Mo or a silicide.", "A random 162 steps were searched again on PET-MAD alone, about three times as hard and from another seed. In rev-vdW-DF2 its top was over 0.1 eV lower (about 14% of a typical barrier) in 24, and that much higher in 11. Only 10 of the lower ones were converged saddles that lead to the products, and those were at most 0.5 eV lower.", "As a test of the program alone, VASP made r²SCAN+rVV10 single points on the same structures for 1099 steps of smaller fragments without spin. Its barriers differed from our DFT code's by a mean 0.004 eV (0.6% of their mean size), and by at most 0.03."], "outcome": "The top is a saddle that was converged on DFT's forces, with a negative curvature along its mode. DFT relaxations from its two sides gave the structures before and after it. Those could stop at 0.05 eV/Å, so either may be a shelf and no true minimum.", "top_above_the_reactants_eV": {"rev-vdW-DF2": 0.98, "r²SCAN+rVV10": 1.35, "optB88-vdW": 0.91, "RPBE": 0.54, "range": "0.81 eV, 86% of their mean size (0.44 eV without RPBE)"}, "reaction_energy_eV": {"rev-vdW-DF2": -1.11, "r²SCAN+rVV10": -1.21, "optB88-vdW": -1.05, "RPBE": -1.06, "range": "0.16 eV, 14% of their mean size (0.16 eV without RPBE)", "signs": "agree"}, "rates": {"about": "By transition-state theory, at kT/h over the highest in free energy of the top and the two sides, with no tunnelling, diffusion or count of equivalent paths. Where two fragments meet, a constant is per site, and is to be multiplied by both coverages. The adsorbate's atoms vibrate harmonically on a rigid slab, with imaginary modes and those under 50 cm⁻¹ raised to that, which understates the entropy of what is loosely bound.", "°C": [200, 300, 400], "forward": {"rev-vdW-DF2_zero_point_change_to_the_top_eV": -0.16, "rev-vdW-DF2_prefactor_over_the_top_at_300_°C_per_s": "1.6e+13", "log10_rate_constant_per_s": {"rev-vdW-DF2": [4.4, 6.0, 7.1], "r²SCAN+rVV10": [0.4, 2.7, 4.3], "optB88-vdW": [5.1, 6.6, 7.7], "RPBE": [9.1, 9.9, 10.4], "range": [8.7, 7.2, 6.1], "range_without_RPBE": [4.7, 3.9, 3.4]}}, "backward": {"rev-vdW-DF2_zero_point_change_to_the_top_eV": -0.12, "rev-vdW-DF2_prefactor_over_the_top_at_300_°C_per_s": "6.3e+12", "log10_rate_constant_per_s": {"rev-vdW-DF2": [-8.1, -4.5, -1.9], "r²SCAN+rVV10": [-13.1, -8.6, -5.4], "optB88-vdW": [-6.8, -3.3, -0.9], "RPBE": [-2.9, -0.2, 1.8], "range": [10.2, 8.4, 7.2], "range_without_RPBE": [6.3, 5.3, 4.5]}}}, "in_rev-vdW-DF2": {"apart": {"cyclo[CH(O)CHCHCHCHCHCHCH]*": "O to 2 Cu; C to 1 Cu (×5)", "O*": "O to 3 Cu", "OH*": "O to 3 Cu", "cyclo[C(O)CHCHCHCHCHCHCH]*": "O to 2 Cu; C to 1 Cu (×8)"}, "along_the_path": {"before": {"eV_against_the_top_on_the_structures_mesh": -0.44, "parting_C2–H3_Å": 1.11, "forming_H3–O18_Å": 1.96, "bonded": "O to 2 Cu; C to 1 Cu (×3); O to 3 Cu"}, "top": {"eV_against_the_top_on_the_structures_mesh": 0.0, "parting_C2–H3_Å": 1.32, "forming_H3–O18_Å": 1.31, "bonded": "O to 2 Cu; C to 1 Cu (×3); O to 3 Cu"}, "after": {"eV_against_the_top_on_the_structures_mesh": -1.29, "parting_C2–H3_Å": 2.99, "forming_H3–O18_Å": 0.98, "bonded": "O to 1 Cu; C to 1 Cu (×3); O to 3 Cu"}}, "at_the_top": {"bonds_to_the_slab_Å": {"O1–Cu(s)": [2.02, 2.08], "C12–Cu(s)": [2.29], "C14–Cu(s)": [2.29], "C16–Cu(s)": [2.31], "O18–Cu(s)": [1.93, 1.94, 1.98]}, "own_bonds_Å": {"O1–C2": 1.4, "C2–H3": 1.32, "C2–C4": 1.45, "C4–C6": 1.38, "C6–C8": 1.42, "C8–C10": 1.4, "C10–C12": 1.42, "C12–C14": 1.45, "C2–C16": 1.51, "C14–C16": 1.38}, "bader_charge_e": -1.37, "bader_charges_e": {"O1": -1.05, "C2": 0.4, "C4": -0.02, "C6": -0.01, "C8": -0.01, "C10": -0.0, "C12": -0.1, "C14": -0.08, "C16": -0.1, "O18": -1.0}, "work_function_eV": {"clean": 5.04, "with_it": 4.48}, "d_band_centre_of_the_bonded_atoms_when_clean_eV": -2.45, "largest_move_of_a_slab_atom_Å": 0.21, "wavenumbers_cm-1": "1316i 66 72 87 123 161 185 205 220 288 311 325 366 370 443 466 493 567 593 615 672 680 749 766 774 813 840 868 930 940 953 966 1039 1124 1136 1173 1221 1236 1291 1305 1329 1382 1412 1416 1482 1501 1525 2984 2993 3004 3023 3037 3044 3067", "structure_Å": "O1 0.00 0.00 1.64; C2 1.13 0.35 2.39; H3 1.55 1.49 1.90; C4 0.86 0.89 3.71; H5 -0.18 0.88 4.03; C6 1.77 1.62 4.46; H7 1.36 2.03 5.39; C8 3.05 2.11 4.14; H9 3.35 2.94 4.79; C10 4.04 1.81 3.19; H11 4.86 2.53 3.19; C12 4.33 0.67 2.40; H13 5.41 0.51 2.29; C14 3.56 -0.56 2.33; H15 4.15 -1.48 2.42; C16 2.19 -0.71 2.30; H17 1.79 -1.72 2.50; O18 1.75 2.55 1.15; Cu(s) 0.42 -1.15 0.04; Cu(s) -0.86 1.11 0.12; Cu(s) 4.38 1.13 0.16; Cu(s) 3.01 -1.10 0.17; Cu(s) 3.12 3.39 0.06; Cu(s) 0.39 3.37 0.07; Cu(s) 1.80 1.11 -0.20"}}, "notes": ["Whatever has over nine atoms other than H is in a wider cell than the rest. Each energy is taken against its own cell's clean slab."], "run_times": ["a search for a fragment's poses with the learned potential PET-MAD (117 atoms): 970 s on 16 vCPUs (AMD EPYC).", "a search for a step's saddles with the learned potential PET-MAD (118 atoms): 2,470 s on 16 vCPUs (AMD EPYC).", "rev-vdW-DF2 search for a saddle and its ends in our DFT code, with the learned potential PET-MAD choosing the steps (118 atoms): 3,970 s on 16 vCPUs (Intel Xeon).", "rev-vdW-DF2 relaxation of a slab in our DFT code (100 atoms): 52 s on 16 vCPUs (AMD EPYC).", "rev-vdW-DF2 single point on a slab in our DFT code, with a search for lower electronic states, 3 runs (100 to 118 atoms): 39 to 1,093 s each on 16 vCPUs (AMD EPYC, Intel Xeon).", "r²SCAN+rVV10 single point on a slab in our DFT code, with a search for lower electronic states, 2 runs (100 to 118 atoms): 264 to 290 s each on 16 vCPUs (AMD EPYC).", "optB88-vdW single point on a slab in our DFT code, with a search for lower electronic states, 2 runs (100 to 118 atoms): 194 to 229 s each on 16 vCPUs (Intel Xeon).", "RPBE single point on a slab in our DFT code, with a search for lower electronic states, 2 runs (100 to 118 atoms): 102 to 118 s each on 16 vCPUs (AMD EPYC, Intel Xeon).", "searches for saddles and their ends with a learned potential, and not DFT (118 atoms): 22 s on one shared H100.", "rev-vdW-DF2 force constants of an adsorbate by finite differences in our DFT code, 3 runs (118 atoms): 1,014 to 2,312 s each on 16 vCPUs (AMD EPYC)."]}